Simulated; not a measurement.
{"formula": "Ag3Zn2Al3", "space_group": "P-1", "property": "optical response and colour of a metal", "method": {"name": "r²SCAN", "program": "dft", "known_error": "In our tests on 21 metals, its reflectance near 633 nm missed the measured one by 4 percentage points in the median, but by 19 to 28 in copper, TiN and AuAl₂, and in an earlier test by 38 in VN."}, "notes": ["The spectrum is that of independent particles, without local fields or spin–orbit coupling. The free electrons' damping isn't calculated, but taken as 0.1 eV. The transitions between bands are smeared by 0.1 eV, and their lifetimes, which would smooth peaks and dips, are left out.", "A reflectance is a flat surface's at normal incidence, and the colour is that of its mirror reflection in daylight. They and ε are means over polarisations. The film is free-standing and has that mean ε, and the sunlight is AM1.5G. The sphere is far smaller than the wavelength, and a value for a range is a mean over photon energy.", "r²SCAN puts the filled d bands of Ag too high, so any transitions from them begin too low, in a true metal by some tenths of an eV.", "The lowest plasmon is taken as the first energy at which ε₁ rises through zero with an ε₂ under 2, or under 5 if that zero is sharp. The strongest peak of energy loss can lie far higher. Over 8 eV ε₁ often grazes zero, so the plasmon can be many eV wide, and another zero could have counted. Its energy hasn't been tested against measurement.", "The remaining notes are on the crystal's structure and ground state.", "The crystal's structure is within 0.1 Å of space group C2/m."], "structure": {"cell": {"a": 4.78, "b": 4.961, "c": 6.397, "alpha": 103.9, "beta": 103.48, "gamma": 112.06}, "sites": [["Ag", "1a", 0, 0, 0], ["Ag", "2i", 0.1305, 0.6297, 0.2613], ["Zn", "2i", 0.2512, 0.2514, 0.5028], ["Al", "1e", 0.5, 0.5, 0], ["Al", "2i", 0.3745, 0.8752, 0.7486]], "relaxed_in": "r²SCAN", "starting_structure": "a calculated one from the Alexandria database"}, "values": {"unscreened_plasma_energy_of_free_electrons_eV": 7.12, "least_unscreened_plasma_energy_over_polarisations_eV": 6.3, "polarisation_of_plasmon_and_onset": "in the direction in which the crystal conducts best", "lowest_plasmon_eV": 13.09, "interband_onset_eV": null, "reflectance_percent": {"450 nm": 73, "550 nm": 81, "633 nm": 82, "650 nm": 82}, "permittivity_at_633_nm": {"ε1": -24, "ε2": 19}, "interband_ε2": {"0.5 eV": 133, "0.75 eV": 87, "1 eV": 50, "1.25 eV": 36, "1.5 eV": 28, "2 eV": 18, "3 eV": 11, "5 eV": 3.1}, "plasmonic_quality_−ε1/ε2_at_633_nm": 1.3, "colour_CIELAB": {"L*": 92, "a*": -1, "b*": 6, "C*": 6}, "sunlight_absorbed_by_an_opaque_piece_percent": 19, "daylight_through_a_10_nm_film_percent": 21, "width_of_hyperbolic_range_eV": 0.0, "absorption_of_a_small_sphere_in_water_um2_per_um3": {"400 to 700 nm": 11, "700 to 1350 nm": 2.0}, "mean_interband_ε2_from_800_to_2500_nm": 61}, "ground_state": {"method": "r²SCAN", "program": "dft", "energy_above_hull_meV_per_atom": 51, "magnetic_order": "none"}, "notes_on_the_results": {"notes": ["The free electrons' plasma energy is 7.12 eV (7.8 at 33° from c, 7.2 at 12° from b and 6.3 at 20° from a). The plasmon is given for light polarised in the direction in which the crystal conducts best. With the transitions between bands, the lowest plasmon lies at 13.09 eV, where that polarisation's ε₁ rises through zero and ε₂, with the free electrons' part, is 1.1.", "For light polarised in the direction in which the crystal conducts best, the ε₂ of the transitions between bands is already over 1 at 0.3 eV, the lowest energy that is looked at, so no onset is given. A clear window, in which it stays under 1 just above the plasmon, is looked for only where the plasmon lies under 5 eV.", "At 633 nm, by axis, ε is −32 + 10i nearly perpendicular to the ab plane, −27 + 13i at 10° from b and −13 + 34i at 13° from a. Depending on the polarisation, the reflectance runs from 69 to 90%, a contrast of 21 points.", "The absorption of a small sphere of it in water has no strong, clear peak between 0.5 and 5 eV, but rises to 148 μm² per μm³ by 5 eV. The sphere's plasmon needs ε₁ near −3.5 and a small ε₂."]}, "run_times": {"this_property": ["r²SCAN single point with independent-particle optics (8 atoms, 486 k-points, 86 bands, k·p interpolation between the k-points): 51 s on 16 vCPUs (AMD EPYC)."]}}